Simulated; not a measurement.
{"formula": "Na2Bi4O7", "space_group": "C2/c", "property": "relaxed structure and formation energy", "method": {"name": "r²SCAN", "program": "dft", "known_error": "On oxides and halides in our tests, it missed measured formation enthalpies by 0.07 eV per atom and volumes by 1% on average. Its competing phases and elements may have used any of our builds. Put on one zero, their energies agreed within 0.13 meV per atom in nine of ten, but about one magnetic run in fifty ended in another state."}, "notes": ["The values with spin–orbit coupling rest on a further run, with no atom moved. All the others leave it out. In our tests on four compounds of Pb, formation energies lay 0.12 eV per atom below measured enthalpies on average without the coupling, and 0.03 below with it.", "The hull is built from a list of measured and predicted phases of these elements, in the same method. Most of those were relaxed by a learned potential and then loosely by DFT, which in a few left the potential's cell as it was.", "Without spin–orbit coupling, which lowers free atoms of Tl, Pb, Bi and Po, the cohesive energy is too high.", "A label such as Bi1 counts that element's sites, in the structure's order.", "The formation energy is relative to bcc Na, rhombohedral Bi and O₂ molecules.", "Our list of phases has no other structure of this formula, so none was compared."], "structure": {"cell": {"a": 11.256, "b": 17.045, "c": 5.866, "beta": 117.36}, "sites": [["Na", "8f", 0.0678, 0.0884, 0.0611], ["Bi", "8f", 0.1383, 0.2495, 0.6746], ["Bi", "8f", 0.2103, 0.4306, 0.2855], ["O", "4e", 0, 0.8133, 0.25], ["O", "8f", 0.1411, 0.1419, 0.4633], ["O", "8f", 0.1934, 0.3127, 0.0565], ["O", "8f", 0.1846, 0.0158, 0.8814]], "relaxed_in": "r²SCAN", "before_relaxation": {"source": "a calculated one from the Materials Project", "space_group": "C2/c", "cell": {"a": 11.014, "b": 17.204, "c": 5.878, "beta": 119.18}, "sites": [["Na", "8f", 0.0703, 0.0856, 0.0677], ["Bi", "8f", 0.1349, 0.2473, 0.6677], ["Bi", "8f", 0.1977, 0.4298, 0.2613], ["O", "4e", 0, 0.8191, 0.25], ["O", "8f", 0.1445, 0.1396, 0.4675], ["O", "8f", 0.1821, 0.3104, 0.0464], ["O", "8f", 0.1949, 0.0164, 0.9045]]}}, "values": {"formation_energy_eV_per_atom": -1.404, "energy_above_hull_meV_per_atom": 0, "cohesive_energy_eV_per_atom": 3.8, "band_gap_eV": 3.11, "gap_is_direct": true, "least_direct_gap_eV": 3.11, "density_g_per_cm3": 6.6, "volume_Å3_per_atom": 19.22, "magnetic_order": "none", "formation_energy_with_spin_orbit_eV_per_atom": -1.288, "band_gap_with_spin_orbit_eV": 3.1, "least_direct_gap_with_spin_orbit_eV": 3.11, "dimensions_of_bonding": 3, "is_polar": false, "nearest_neighbours_Å": {"Bi–O": 2.06, "Na–O": 2.3}, "neighbours": {"Na": "6 O (5 at 2.30 to 2.48 and 1 at 3.09 Å) [2 more O at 3.49 to 3.50 Å]", "Bi1 and Bi2": "4 O at 2.06 to 2.38 Å [BiO₄, all to one side, with angles of 74 to 154°]", "O1 and O2": "2 Bi at 2.06 to 2.22 Å and 2 Na at 2.30 to 2.46 Å", "O3": "3 Bi (1 at 2.11, 1 at 2.30 and 1 at 2.38 Å)", "O4": "2 Bi at 2.06 and 2.28 Å and 3 Na (1 at 2.38, 1 at 2.48 and 1 at 3.09 Å)"}, "shortest_distances_of_other_pairs_Å": {"Na–Na": 3.22, "Na–Bi": 3.45, "Bi–Bi": 3.47}, "lowest_mixture_of_other_formulas": [{"formula": "NaBiO2", "space_group": "C2/c", "share_of_atoms": 0.615, "formation_energy_eV_per_atom": -1.479, "structure_is_from": "the Materials Project"}, {"formula": "Bi2O3", "space_group": "P2_1/c", "share_of_atoms": 0.385, "formation_energy_eV_per_atom": -1.284, "structure_is_from": "the Materials Project"}], "energy_above_that_mixture_meV_per_atom": 0}, "notes_on_the_results": {"notes": ["DFT reaches this structure both by itself and after a learned potential has taken the relaxation's first steps. No distortion of lower symmetry was looked for, except any that an order of spins or orbitals brings, so the crystal may be unstable against one.", "Through its 6 O, Na shares a face with 1 Na, edges with 2 Na and 4 Bi, and corners with 2 Na (Na–O–Na 120°) and 4 Bi. Through its 4 O, Bi1 shares edges with 1 Na and 2 Bi, and corners with 2 Na and 2 Bi (Bi–O–Bi 119 to 150°). Through its 4 O, Bi2 shares edges with 3 Na and 1 Bi, and corners with 2 Na and 3 Bi (Bi–O–Bi 120 to 150°).", "No moments survive from a start with parallel spins.", "The band gap is direct, at the zone-boundary point k = (0, 1, 0). The valence bands are as high at a point near k = (0, 0.67, 0), to within 0.01 eV. Here k is in the reciprocal axes of the conventional cell.", "Without spin–orbit coupling, a wide gap in r²SCAN of an oxide of Bi is typically within about 10% of the measured edge of absorption."]}, "run_times": {"relaxation_and_ground_state": ["The learned potential PET-MAD, first guess at the structure, which DFT may not use (26 atoms): 16 s on 4 vCPUs (AMD EPYC).", "r²SCAN single point, 4 runs (26 atoms): from 7 s (12 k-points) to 77 s (96 k-points) on 4 vCPUs, summing to 2.6 min.", "r²SCAN relaxation, 2 runs (26 atoms): 16 s (12 k-points, 5 steps) and 52 s (24 k-points, 9 steps) on 4 vCPUs (Intel Xeon).", "r²SCAN single point with band energies (26 atoms, 24 k-points, bands at 54 k-points): 10 s on 16 vCPUs (AMD EPYC).", "r²SCAN single point with band energies (26 atoms, 24 k-points, bands at 15 k-points): 33 s on 4 vCPUs (Intel Xeon 6975P-C).", "r²SCAN+SOC single point with band energies (26 atoms, 12 k-points, bands at 13 k-points): 16 s on 16 vCPUs (AMD EPYC).", "Together these used 25 vCPU-minutes."]}}